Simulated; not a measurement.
{"formula": "Mg2RuAl3", "space_group": "P6_3/mmc", "property": "orbital make-up of the electronic states", "method": {"name": "r²SCAN, with Löwdin's projections of the states", "program": "our DFT code", "known_error": "In our tests on 61 crystals, our DFT code and VASP agreed within 0.05 eV on a centre and 1 point on a share nine times in ten, but another choice of orbitals often changes a share by 10 to 60% of itself, and typically moves a centre by 0.1 eV, or by 0.3 for an early metal's d and 0.7 for a metal's p."}, "notes": ["Our DFT code projects the states on free atoms' orbitals, made orthogonal by Löwdin's method, and our own script averages over energy, so counts and shares are approximate.", "A shell's centre is the mean energy of the middle 80% of its filled states, over all its element's atoms, and its marks are the means around their 10% and 90% points. Its count includes its share of the bonds, so a formally empty shell has one too.", "Energies are from the Fermi level, and states are counted down to −12 eV, or −17 for Al 3p. A shell may have gaps between its marks, so its centre is a mean and needn't be a level. Weight in a distant band can pull a mark far out, and the centre too.", "Densities of states are of both spins, and are converged to about 5%, except beside narrow peaks and in dips. Those at the Fermi level are averaged over about 0.1 eV, so beside a steep edge they take in its tail.", "The rest of the states lies in shells that aren't named, such as most elements' outer s, or in no orbital, as between the atoms. Most metals' empty p shells aren't projected on, so their neighbours' counts and shares take in part of that weight."], "structure": {"cell": {"a": 5.264, "c": 8.359}, "sites": [["Mg", "4f", "1/3", "2/3", 0.0521], ["Ru", "2a", 0, 0, 0], ["Al", "6h", 0.8359, 0.6718, 0.25]], "relaxed_in": "r²SCAN", "starting_structure": "a calculated one from the Alexandria database"}, "values": {"filled_shells": {"Ru 4d": {"electrons_per_atom": 7.9, "centre_eV": -2.18, "lower_mark_eV": -4.2, "upper_mark_eV": -0.9}, "Al 3p": {"electrons_per_atom": 2.6, "centre_eV": -3.62, "lower_mark_eV": -7.3, "upper_mark_eV": -0.7}}, "states_at_the_fermi_level_per_eV_per_atom": 0.58, "mean_states_per_eV_per_atom_in_ranges_from_the_fermi_level": {"−1.5 to 0 eV": 0.47, "−0.3 to 0 eV": 0.58, "0 to 0.3 eV": 0.53, "0 to 1.5 eV": 0.32}, "shares_at_the_fermi_level_percent": {"Al 3p": 48, "Ru 4d": 31, "the rest": 21}, "states_at_the_fermi_level_per_eV_per_atom_of_its_element": {"Ru 4d": 1.09, "Al 3p": 0.56}}, "ground_state": {"method": "r²SCAN", "program": "our DFT code", "energy_above_hull_meV_per_atom": 83, "magnetic_order": "none"}, "notes_on_the_results": {"notes": ["Within 1.5 eV of the Fermi level the density of states, per eV and atom and averaged over about 0.1 eV, is highest (0.93) at the lower end of that range. Within 1.5 eV of the Fermi level it is lowest (0.17) at −0.45 eV."]}, "run_times": {"this_property": ["Our DFT code, r²SCAN single point with density of states (12 atoms, 320 k-points, 1,800-point k-mesh for the density of states): 11 s on 16 vCPUs (AMD EPYC)."]}}